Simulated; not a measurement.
{"formula": "Hf3NiIr2Zn2Al", "space_group": "Amm2", "property": "Bader charges", "method": {"name": "r²SCAN, with Bader's analysis of the density", "program": "our DFT code", "known_error": "In our tests on over 100 crystals, our DFT code's and VASP's mean charges of an element differed by 0.01 e in the median, and by about 0.3 e at most, in perchlorates, where our DFT code's match a calculation with all the electrons."}, "notes": ["A Bader charge is not an oxidation state: in a salt it's usually smaller, and in an alloy it also counts how the atoms share the space.", "Our own script averages the atoms' charges, and gives any maximum of the density on a bond between two like atoms of a non-metal or metalloid to those atoms.", "Electrons between the atoms, as in an electride, count as an atom's unless the density has a maximum there.", "The values leave out spin–orbit coupling."], "values": {"mean_charges_e": {"Hf": 1.69, "Ni": -1.63, "Ir": -2.33, "Zn": -0.15, "Al": 1.52}, "mean_basin_volumes_Å3": {"Hf": 13.3, "Ni": 18.6, "Ir": 24.9, "Zn": 14.6, "Al": 8.4}}, "structure": {"cell": {"a": 3.246, "b": 12.523, "c": 7.176}, "sites": [["Hf", "2a", 0, 0, 0], ["Hf", "4d", 0, 0.2011, 0.4176], ["Ni", "2a", 0, 0, 0.6077], ["Ir", "4e", 0.5, 0.1633, 0.1168], ["Zn", "4e", 0.5, 0.1291, 0.7388], ["Al", "2b", 0.5, 0, 0.3609]], "relaxed_in": "r²SCAN", "starting_structure": "a calculated one from the Open Quantum Materials Database"}, "ground_state": {"method": "r²SCAN", "program": "our DFT code", "energy_above_hull_meV_per_atom": 38, "magnetic_order": "none"}, "run_times": {"this_property": ["Our DFT code, r²SCAN single point with Bader charges (9 atoms, 600 k-points): 80 s on 4 vCPUs (AMD EPYC)."]}}